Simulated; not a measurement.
{"formula": "La3ZnAlS7", "space_group": "P6_3", "property": "point defect", "of": {"defect": "Al vacancy"}, "method": {"name": "HSE06 supercell at one k-point, with the atoms held where r²SCAN left them after a search in PBEsol, and corrected for its size", "program": "VASP 6.6.1, with our DFT code for the band gap and the permittivities, and pydefect 0.10.1 for the correction"}, "notes": ["Charges from +3 to −3 were calculated, in a supercell of 48 atoms whose images lie 10.3 Å apart. There, at one mean-value k-point, away from Γ, VASP relaxed 43 defect structures with PBEsol, and then, with r²SCAN, the best at each charge that the defect held. A relaxation stops, often at its first step in the second functional, once it is predicted to gain under 4 meV more in the first or 8 meV in the second, and that gain is counted. One that runs out of steps may have up to 50 meV left. The size correction (after Kumagai and Oba) uses a static permittivity of 14.9 to 16.4 by axis.", "At a charge of −1 or above, the vacancy's holes can bond the anions around it in many ways. So further starting structures brought those anions together, or moved one towards the empty site. The most promising new structures, if any, were also relaxed in r²SCAN, and count where it finds them clearly lower. A still lower one isn't ruled out. Much of the conduction-band bottom lies on La, whose 4f levels r²SCAN misplaces, so the defect's levels are less sure than usual.", "The remaining notes are on the crystal's structure and ground state.", "The gap in r²SCAN is typically 20 to 30% too narrow, by our tests."], "caution": "Some of these results are doubtful; see the notes after them.", "values": {"host_band_gap_eV": 3.31, "stable_charges": [3, 1, -1, -3], "further_charges_may_be_stable": true, "transition_levels": [{"charges": "+3/+1", "above_valence_band_eV": 0.96, "below_conduction_band_eV": 2.35}, {"charges": "+1/-1", "above_valence_band_eV": 1.39, "below_conduction_band_eV": 1.92}, {"charges": "-1/-3", "above_valence_band_eV": 1.79, "below_conduction_band_eV": 1.52}]}, "structure": {"cell": {"a": 10.277, "c": 6.118}, "sites": [["La", "6c", 0.1377, 0.3752, 0], ["Zn", "2a", 0, 0, 0.0635], ["Al", "2b", "1/3", "2/3", 0.4189], ["S", "2b", "1/3", "2/3", 0.7827], ["S", "6c", 0.0927, 0.2486, 0.5334], ["S", "6c", 0.1037, 0.5831, 0.2723]], "relaxed_in": "r²SCAN", "starting_structure": "a calculated one from the Materials Project"}, "ground_state": {"method": "r²SCAN", "program": "our DFT code", "energy_above_hull_meV_per_atom": 7, "magnetic_order": "none"}, "notes_on_the_results": {"notes": ["VASP then ran HSE06 on seven of the defect's structures and on the perfect cell, with the atoms held. Those are the states that were stable in r²SCAN or might become so, and the hybrid hasn't tested any other charge. The valence-band top is the perfect cell's highest level, moved by r²SCAN's step from its k-point to the true top, and the gap of 3.3 eV is HSE06's by our DFT code.", "As the Fermi level rises through the gap, the defect's charge goes from +3 to +1, then −1, then −3. (+3/+1) lies 0.96 eV above the valence-band top and 2.35 eV below the conduction-band bottom. It takes more than one electron at once, but there the charge +2 lies 0.09 eV higher, so near that a negative U isn't shown. (+1/−1) lies 1.39 eV above the valence-band top and 1.92 eV below the conduction-band bottom. It takes more than one electron at once (negative U), and there the charge 0 lies 0.53 eV higher. (−1/−3) lies 1.79 eV above the valence-band top and 1.52 eV below the conduction-band bottom. It takes more than one electron at once (negative U), and there the charge −2 lies 0.42 eV higher.", "Counting from the valence-band top, the study from r²SCAN's energies, in the same gap, has (+3/+2) at 0.96 eV; (+2/+1) at 0.97 eV; (+1/−1) at 1.31 eV; (−1/−3) at 1.67 eV.", "At a charge of −3, its 4 nearest S (at first 2.23 to 2.25 Å away) move about 0.15 Å outwards. At a charge of −1, its 4 nearest S (at first 2.23 to 2.25 Å away) move by up to 0.3 Å outwards and 0.6 Å inwards, and two S have formed a bond of 2.08 Å. At a charge of +1, one S atom nearby moves 2.0 Å, into the empty site, and then has 2 S at 2.08 Å. At a charge of +3, one S atom nearby moves 2.2 Å, into the empty site, and then has 3 S at 2.07 Å.", "At a charge of +3 it has in effect become S on Al's site beside a vacancy of S. No barrier to that change was calculated, so a plain vacancy may persist, with other levels. Only the nearest neighbours are listed, so longer bonds may be left out.", "The study in r²SCAN has these doubts, which the hybrid hasn't tested. With the Fermi level at the conduction-band bottom, Zn on Al's site and a distant vacancy of Zn together cost 2.3 eV less, so there this vacancy may turn into such a pair.", "HSE06 often makes so wide a gap too narrow, by a few tenths of an eV or, in the widest, by over 2 eV, so levels may lie further from one edge or both than is given, and one just inside the true gap may be missed.", "The remaining notes are on the crystal's structure and ground state.", "The crystal's relaxation moved far from the starting structure."], "on_the_method": {"known_error": "This sort of defect wasn't checked systematically, but donors' levels deeper than 0.1 eV were 0.3 eV from measured ones on average, and anion vacancies' 0.5 eV."}}, "run_times": {"this_property": ["Our DFT code, r²SCAN single point (24 atoms, 36 k-points): 20 s on 4 vCPUs (AMD EPYC).", "Our DFT code, HSE06 single point with band energies (24 atoms, 36 k-points, bands at 4 k-points): 4.5 min on 32 vCPUs (AMD EPYC).", "Our DFT code, r²SCAN single point with band energies (24 atoms, 45 k-points, bands at 4 k-points): 27 s on 4 vCPUs (AMD EPYC).", "Our DFT code, r²SCAN DFPT Γ-point phonons, permittivity and Born charges with their ground state (24 atoms, 45 k-points, further k-points of its own for the field's response): 2.3 min on 16 vCPUs (AMD EPYC).", "pydefect, finite-size charge corrections, 53 runs: 2 to 4 s each on 4 vCPUs, summing to 2.2 min.", "Its runs, timed or not, include those on the perfect crystal, and the semilocal search for the defect's structures."]}}